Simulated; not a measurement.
{"formula": "CuMnO2", "space_group": "C2/m", "property": "the elastic constants, and the bulk, shear and Young's moduli", "method": {"name": "small strains, starting from the crystal as relaxed in optB88-vdW", "program": "VASP 6.6.1", "run_in": "optB88-vdW", "as_run": ["VASP strained the relaxed crystal, in optB88-vdW."], "by_quantity": ["bulk modulus: optB88-vdW, Hill's mean"], "in_general": "The cell is strained slightly along each independent direction, its atoms are relaxed, and the elastic constants are read from the stresses, in the ground state's own method and magnetic order. The moduli are Hill's means for a dense polycrystal at 0 K. They say how a perfect crystal gives at first, and nothing of when it yields or breaks. Our DFT code, VASP or ABINIT gives the forces and stresses, and our own scripts fit the constants to them. Outside our DFT code they also relax the atoms, and they correct VASP's stress for its cutoff."}, "notes": ["VASP strained the relaxed crystal, in optB88-vdW."], "caution": "Some of these results are doubtful; see the notes after them.", "values": {"bulk_modulus_in_GPa": 120, "shear_modulus_in_GPa": 41, "Young's_modulus_in_GPa": 111}, "structure": {"cell": {"a": 5.603, "b": 2.878, "c": 5.926, "beta": 103.84}, "sites": [["Cu", "2a", 0, 0, 0], ["Mn", "2d", 0, 0.5, 0.5], ["O", "4i", 0.0922, 0, 0.3204]], "relaxed_in": "optB88-vdW", "starting_structure": "a calculated one from the Materials Project"}, "notes_on_the_results": {"notes": ["Elastic constants in GPa (atoms relaxed under strains of about 1%, x along a and y in the plane of a and b, averaged over magnetic domains): C₁₁ = 119, C₁₂ = 59.3, C₁₃ = 85.1, C₂₂ = 239, C₂₃ = 112, C₃₃ = 364, C₄₄ = 29.2, C₅₅ = 18.3, C₆₆ = 39.5, C₁₅ = −1.6, C₂₅ = −2.5, C₃₅ = −0.8, C₄₆ = −3.8.", "A polycrystal, by Hill's mean: bulk modulus 120 GPa, shear modulus 41.2 GPa, Young's modulus 111 GPa, Poisson's ratio 0.35. The crystal is so anisotropic that the mean is only a rough guide, since Reuss's and Voigt's bounds put the shear modulus between 33.9 and 48.5 GPa."]}, "run_times": {"this_calculation": ["The learned potential PET-OMat, finite-difference Hessian to precondition DFT's relaxation, 13 runs (8 atoms): 10 to 14 s each on 4 vCPUs (Intel Xeon), summing to 2.5 min.", "VASP, optB88-vdW relaxation in a fixed cell for the elastic constants, 13 runs (8 atoms, 637 k-points, spin-polarised): from 9.8 min (2 steps) to 21 min (3 steps) on 16 vCPUs, summing to 3.2 h.", "Together these used 52 vCPU-hours."]}}